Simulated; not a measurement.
{"formula": "SrIn2S4", "space_group": "Cccm", "property": "lattice thermal conductivity", "of": {"temperature_K": 300}, "method": {"name": "the phonons' Boltzmann equation with three-phonon, four-phonon and isotope scattering, and wave-like tunnelling between branches, on forces from r²SCAN+rVV10", "program": "The DFT code, phono3py 4.13 and FourPhonon 1.3, with our own scripts for the force constants", "known_error": "In our test of r²SCAN near 300 K on 44 crystals that are bonded in three dimensions, it lay typically 13% above single crystals' measured values and 50% above polycrystals', and one in ten was off by a factor of 2."}, "notes": ["The crystal is taken as perfectly ordered, and any mixing of its elements on one kind of site, as in a solid solution, would usually lower the conductivity, and greatly if their masses differ widely.", "The conductivity is a mean over directions, for the perfect lattice as it is at 0 K, whether or not that survives to this temperature.", "The force constants were fitted to the forces in 100 randomly displaced supercells, with Born charges found by perturbation theory with r²SCAN.", "The strongest bonds set the cubic forces' share, which says little of a loosely held atom.", "The carriers' medians are weighted by the heat that each mode carries, and that of the free path needn't be the product of the other two. These medians follow whichever modes still carry the heat, so more scattering can raise them.", "The carriers' speed along a direction is only its part that way, and the figures that name no direction are of the mean.", "Branches are counted from the lowest at each wavevector.", "The phonons' mesh has 630 wavevectors, and a listed mode's share of the heat is that of all its equivalent wavevectors together. The modes nearest Γ also stand for the longer waves that the mesh misses, so their shares, and those of the lowest frequencies, depend on the mesh.", "Tunnelling between branches is in the conductivity, and is left out of the shares of the heat and of the medians.", "An element's sites are numbered in the order in which the structure lists them.", "Wavevectors q are in the reciprocal axes of the conventional cell.", "The remaining notes are on the crystal's structure and ground state.", "The gap in r²SCAN+rVV10 is typically 20 to 30% too narrow, by our tests."], "values": {"conductivity_W_per_m_K": 2.7, "conductivity_by_axis_W_per_m_K": {"a": 4.0, "b": 2.0, "c": 2.3}, "isotopically_pure_conductivity_W_per_m_K": 2.8, "conductivity_in_100_nm_grains_W_per_m_K": 1.8, "conductivity_by_axis_within_one_100_nm_grain_W_per_m_K": {"a": 2.7, "b": 1.3, "c": 1.4}, "frequency_below_which_heat_is_carried_in_100_nm_grains_cm-1": {"50%": 48, "90%": 142}, "percent_of_heat_by_the_lowest_three_branches_in_100_nm_grains": 53, "lattice_thermal_diffusivity_mm2_per_s": 1.8, "isochoric_heat_capacity_MJ_per_m3_K": 1.49, "heat_carriers": {"median_free_path_nm": 40, "median_speed_km_per_s": 2.0, "median_lifetime_ps": 17, "percent_of_heat_capacity_that_carries_half_the_heat": 0.78}, "heat_carriers_along_the_best_direction": {"median_speed_km_per_s": 1.8, "median_lifetime_ps": 14, "percent_of_heat_capacity_that_carries_half_the_heat": 0.67}, "heat_carriers_along_the_worst_direction": {"median_speed_km_per_s": 1.4, "median_lifetime_ps": 18, "percent_of_heat_capacity_that_carries_half_the_heat": 0.44}, "frequency_below_which_heat_is_carried_cm-1": {"50%": 35, "90%": 116}, "percent_of_heat_by_frequency_cm-1": {"0 to 20": 16, "20 to 40": 41, "40 to 60": 18, "60 to 80": 7, "80 to 100": 6, "100 to 120": 2, "120 to 140": 3, "140 to 160": 3, "over 160": 4}, "percent_of_heat_by_branch": {"1": 21, "2": 24, "3": 23, "4": 5, "5": 4, "6": 1, "7 to 42": 22}, "modes_that_carry_the_most_heat": [{"branch": 3, "at": "q = (1/9, 0, 0)", "equivalent_wavevectors": 2, "frequency_cm-1": 30, "speed_km_per_s": 5.2, "lifetime_ps": 60, "percent_of_heat": 4.3}, {"branch": 3, "at": "q = (1/9, 0, 1/5)", "equivalent_wavevectors": 4, "frequency_cm-1": 35, "speed_km_per_s": 4.1, "lifetime_ps": 36, "percent_of_heat": 2.9}, {"branch": 3, "at": "q = (1/9, 1/7, 0)", "equivalent_wavevectors": 4, "frequency_cm-1": 33, "speed_km_per_s": 4.7, "lifetime_ps": 30, "percent_of_heat": 2.8}, {"branch": 2, "at": "q = (1/9, 1/7, 1/5)", "equivalent_wavevectors": 8, "frequency_cm-1": 26, "speed_km_per_s": 2.5, "lifetime_ps": 48, "percent_of_heat": 2.5}, {"branch": 3, "at": "q = (0, 0, 1/5)", "equivalent_wavevectors": 2, "frequency_cm-1": 24, "speed_km_per_s": 3.7, "lifetime_ps": 59, "percent_of_heat": 2.5}, {"branch": 1, "at": "q = (1/9, 0, 0)", "equivalent_wavevectors": 2, "frequency_cm-1": 11, "speed_km_per_s": 2.0, "lifetime_ps": 220, "percent_of_heat": 2.3}, {"branch": 1, "at": "q = (0, 0, 1/5)", "equivalent_wavevectors": 2, "frequency_cm-1": 12, "speed_km_per_s": 1.9, "lifetime_ps": 180, "percent_of_heat": 2.1}, {"branch": 3, "at": "q = (1/9, 1/7, 1/5)", "equivalent_wavevectors": 8, "frequency_cm-1": 37, "speed_km_per_s": 3.5, "lifetime_ps": 20, "percent_of_heat": 2.0}], "heat_capacity_weighted_anharmonic_linewidth_percent_of_frequency": 2.4, "cubic_forces_at_classical_thermal_displacements_percent_of_harmonic": 18, "four_phonon_percent_of_heat_carrying_phonons_scattering": 7, "tunnelling_percent_of_conductivity": 5}, "structure": {"cell": {"a": 6.543, "b": 10.41, "c": 10.543}, "sites": [["Sr", "4a", 0, 0, 0.25], ["In", "8l", 0.0034, 0.2772, 0], ["S", "8k", 0.25, 0.25, 0.1774], ["S", "8l", 0.2176, 0.9262, 0]], "relaxed_in": "r²SCAN+rVV10", "starting_structure": "a calculated one from the Open Quantum Materials Database"}, "ground_state": {"method": "r²SCAN+rVV10", "program": "dft", "energy_above_hull_meV_per_atom": 16, "magnetic_order": "none"}, "notes_on_the_results": {"notes": ["The conductivity would be 8% higher without four-phonon scattering, and unchanged in the relaxation-time approximation.", "Our own correction for the longest sound waves, which phono3py's mesh samples poorly, gives 13% of the conductivity.", "The grains' walls are taken to scatter every phonon. The conductivity in grains includes 0.14 W/(m K) of tunnelling, which was calculated again with the walls' scattering added to the modes' widths. The values by axis within one grain include tunnelling.", "Tunnelling isn't calculated again for the mean values without four-phonon scattering and with one isotope of each element, but is held at 0.13 W/(m K).", "By the fitted force constants, the lowest optical mode at Γ is 55 cm⁻¹, moving the atoms mostly along a, with 72% of its kinetic energy on In and 28% on S (15% on S2 and 13% on S1); and the lowest mode of the waves that double the cell, at q = (0, 0, 1/2), is 30 cm⁻¹, moving the atoms mostly along a, with 55% of its kinetic energy on In, 26% on S (13% on S1 and 13% on S2) and 19% on Sr. Under 40 cm⁻¹ the fit can be off by tens of cm⁻¹, and can hide a weak instability. A mode can be low because its atoms are heavy, so these shares needn't show which atom is held most loosely.", "A separate calculation of its harmonic spectrum, by frozen waves, found no imaginary mode at its own wavevectors.", "The remaining notes are on the crystal's structure and ground state.", "The crystal lies 16 meV per atom above another structure of this formula, a measured one (COD 8104369) in space group Fddd."]}, "run_times": {"this_property": ["Drawing of randomly displaced supercells: 1 s on 4 vCPUs (AMD EPYC).", "r²SCAN+rVV10 single point, 104 runs: from 5 s (42 atoms, 6 k-points) to 25 s (70 atoms, 12 k-points) on 16 vCPUs, summing to 23 min.", "r²SCAN DFPT permittivity and Born charges with their ground state (14 atoms, 48 k-points, further k-points of its own for the field's response): 16 s on 16 vCPUs (AMD EPYC).", "phono3py and FourPhonon, phonon Boltzmann transport with three-phonon scattering and randomly sampled four-phonon processes, after a fit of force constants to given forces (14 atoms, 630 three-phonon q-points): 4.5 min on 16 vCPUs (Intel Xeon).", "Together these used 7.3 vCPU-hours."]}}